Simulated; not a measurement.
{"fragment": "C", "formula": "C", "covered_by": "Al(CH3)*, 6 in the cell, or 6.6 a nm²", "face": "CoAl(110)", "about": "Part of a network of reactions for the thermal atomic layer deposition of CoAl on itself. The slab was cut from the crystal at rev-vdW-DF2's lattice (a = 2.839 Å), and is 6.2 Å thick, with its lowest 50% of atoms held and Al and Co outermost. It's the face that NiAl and RhAl have lowest in rev-vdW-DF2, and its surface energy is 5% above that of CoAl's own lowest, (210), at the middle of the film's range of chemical potentials. In rev-vdW-DF2's tests of this slab with Cl, CO and an adatom, a finer k-mesh than the energies' moved an energy of adsorption by up to 0.02 eV (0.8%), a wider cell (where the site was the same) by 0.006 eV (0.3%), and more held layers by 0.04 eV (1.9%), where the percentages are of those energies' mean size. The clean slab has no moment in rev-vdW-DF2, but r²SCAN+rVV10 has a magnetic state that is 41 meV an atom lower, which isn't used.", "method": "Plane-wave PAW DFT in our DFT code. rev-vdW-DF2 made the structures and vibrations, from starts that learned potentials proposed, and r²SCAN+rVV10, optB88-vdW and RPBE are single points on those structures. optB88-vdW is close kin to rev-vdW-DF2, so their agreement shows little. RPBE has no dispersion, so it binds large fragments too weakly, to the slab and to each other. A star marks what is adsorbed. Energies are electronic, with no zero-point energy unless they say so. PET-MAD ran with D3 dispersion. The slab is Al32Co32, with its lowest 32 atoms held, in a cell of 0.91 nm² by 25 Å, with a dipole correction. Its k-mesh is 2×2 shifted for structures and 3×3 shifted for energies, which are extrapolated from a Gaussian smearing of 0.2 eV. Each energy had a search for lower electronic states. rev-vdW-DF2's also tested for a magnet, and the other methods have spin only where it found one. In a bond or a structure the slab's atoms are marked (s) and the layer's (l), and z is from the slab's highest atom under the layer alone. Atoms count as bonded within 1.22 times the sum of their covalent radii plus 0.1 Å, and hollows of different stacking aren't told apart. Wavenumbers are with the slab held still, so by the reduced mass the stretch of a bond to one of its atoms is too low, by up to about half where that atom is much the lighter. The layer is held still too, so the stretch of a heavy atom's bond to one of its light atoms can be several times too low. The layer's copies are spectators, and whatever the equation names is added to them. Every structure has that same count, which stay whole on the slab but are arranged anew, and its energy is taken against the layer alone, as its own search arranged it, which needn't be the lowest way. What is added can squeeze the spectators into the rest of a small cell, which can cost more than on a wide face at this coverage. Only a metal atom that is added, bare or in a complex, may bond to spectators, and not if one of its ligands is their like. Any other bond to one counts as another species, and so as another step. Whether such a layer would form, or last at a process's temperature, isn't tested here.", "the_layer_alone_in_rev-vdW-DF2": {"copies_by_their_bonds": {"Al to 2 Al and 2 Co": 6}, "contacts_of_bonding_length_between_copies": {"Al–Al": 4}}, "known_errors": ["Against 9 binding energies of H, O and small molecules on Ru, Rh and Ir, derived from measurements, the mean absolute error was 0.33 eV (29% of the mean size) in rev-vdW-DF2, 0.49 (43%) in r²SCAN+rVV10, 0.33 (29%) in optB88-vdW and 0.29 (25%) in RPBE. In rev-vdW-DF2, all of them were too strong. RPBE's error is mostly that of NH₃ and two alkanes, which it binds too weakly or not at all. In rev-vdW-DF2, 7 differences between them of over 0.2 eV (0.61 on average) were 25% off, and 100% had the right sign. So rev-vdW-DF2 missed our pass mark (0.2 eV and 25%, with differences under 50% off and 85% right in sign). Trends between faces are barely tested. No measured case had a halogen, a precursor or a large ligand, or was on Mo or a compound.", "That check is of clean faces. Among spectators only two values were checked, water's binding among O on Ru and CO's barrier to burning among O on Rh (with 0.44 of a layer, against the measured 0.5), and the mean absolute error was 0.18 eV (20% of the mean size) in rev-vdW-DF2, 0.33 (37%) in r²SCAN+rVV10, 0.18 (21%) in optB88-vdW and 0.27 (30%) in RPBE. These are too few for a pass.", "A lower arrangement may exist. A fragment that is no step's reactant has seldom had such a start.", "Of 161 random states and tops on covered faces, a search twice as long from another seed found one lower by over 0.1 eV for 29 (18%), by 1.12 eV at most, and only a higher one for 25. It found one for 1 of the 2 that had none.", "In 14 random cases with no spin in the narrower cells, VASP's r²SCAN+rVV10 gave the saddles' heights over their two ends within 0.008 eV of this program's on average (1.0% of their mean size), and 0.04 eV at worst."], "search": "The learned potential PET-MAD relaxed 72 starts, and then 32 changes to the lowest. One more had DFT's state on the clean face, held while the spectators settled. Some were set aside, as it bonded to a spectator (41 starts); a spectator broke up (12 starts). Another learned potential relaxed the lowest again. DFT relaxed 2 of the proposed structures.", "reaction": "CH4(g) → C* + 2 H2(g)", "its_energy_eV": {"covered": {"rev-vdW-DF2": 2.03, "r²SCAN+rVV10": 2.04, "optB88-vdW": 2.07, "RPBE": 2.53, "range": "0.50 eV, 23% of their mean size (0.04 eV without RPBE)", "signs": "agree"}, "clean": {"rev-vdW-DF2": 1.47, "r²SCAN+rVV10": 1.5, "optB88-vdW": 1.51, "RPBE": 1.95}}, "rise_from_the_clean_face_eV": {"rev-vdW-DF2": 0.56, "r²SCAN+rVV10": 0.54, "optB88-vdW": 0.56, "RPBE": 0.58, "range": "0.04 eV, 7% of their mean size (0.02 eV without RPBE)", "signs": "agree"}, "in_rev-vdW-DF2": {"bonded": "C to 3 Al and 2 Co", "bonded_on_the_clean_face": "C to 3 Al and 2 Co", "bonds_to_the_slab_Å": {"C1–Co(s)": [1.74, 1.74], "C1–Al(s)": [2.06, 2.06, 2.54]}, "bader_charge_e": -1.55, "work_function_eV": {"the_layer_alone": 4.23, "with_it": 4.1}, "wavenumbers_cm-1": "410 587 873", "to_the_nearest_spectators_Å": ["C1–Al(l) 3.17", "C1–Al(l) 3.17", "C1–Al(l) 4.19"], "structure_Å": "C1 0.00 0.00 0.42; Al(s) 0.00 0.00 -2.12; Al(s) 1.62 -1.15 -0.12; Al(s) -1.61 1.15 -0.13; Co(s) -0.93 -1.37 -0.10; Co(s) 0.93 1.37 -0.10; Al(l) -1.64 -2.30 1.85; Al(l) 1.57 2.35 1.85; Al(l) -3.08 2.48 1.79"}, "run_times": ["a search for a fragment's layers with the learned potential PET-MAD (119 atoms): 3,109 s on 16 vCPUs (AMD EPYC).", "anneals by molecular dynamics, and relaxations with a learned potential, and not DFT (94 atoms): 116 s on one shared H100.", "relaxations with a learned potential, and not DFT, 2 runs (94 to 95 atoms): 1 s each on one shared H100.", "rev-vdW-DF2 relaxation of a slab in our DFT code, 7 runs (94 to 95 atoms): 56 to 173 s each on 16 vCPUs (AMD EPYC, Intel Xeon).", "rev-vdW-DF2 single point on a slab in our DFT code, with a search for lower electronic states, 3 runs (94 to 95 atoms): 27 to 1,241 s each on 16 vCPUs (AMD EPYC, Intel Xeon).", "a search for a fragment's poses with the learned potential PET-MAD (65 atoms): 69 s on 16 vCPUs (AMD EPYC).", "a search for a fragment's poses among spectators with the learned potential PET-MAD (95 atoms): 582 s on 16 vCPUs (Intel Xeon).", "a search for spectators' places around a held fragment with the learned potential PET-MAD (95 atoms): 181 s on 16 vCPUs (AMD EPYC).", "r²SCAN+rVV10 single point on a slab in our DFT code, with a search for lower electronic states, 2 runs (94 to 95 atoms): 108 to 127 s each on 16 vCPUs (AMD EPYC, Intel Xeon).", "optB88-vdW single point on a slab in our DFT code, with a search for lower electronic states, 2 runs (94 to 95 atoms): 39 to 69 s each on 16 vCPUs (AMD EPYC).", "RPBE single point on a slab in our DFT code, with a search for lower electronic states, 2 runs (94 to 95 atoms): 34 to 212 s each on 16 vCPUs (AMD EPYC, Intel Xeon).", "rev-vdW-DF2 force constants of an adsorbate by finite differences in our DFT code (95 atoms): 63 s on 16 vCPUs (AMD EPYC)."]}